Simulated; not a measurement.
{"formula": "YbPdSn", "space_group": "P-62m", "property": "surface energy and work function", "of": {"face": "(1 1 -2 1)", "terminations": ["0.5 Pd (out of PdSn), with 2 Pd at 1.36 Å beneath it as cut", "Pd0.5Sn (out of PdSn), with Yb at 0.47 Å beneath it as cut"]}, "method": {"name": "r²SCAN on a slab", "program": "dft", "known_error": "In our r²SCAN tests, work functions were 0.2 eV too low on average and up to 0.7 (37 faces of 16 crystals), and five elements' mean surface energies within 21% of measurement; compounds' are untested."}, "notes": ["The surface stress is rough: in our test on one face of a metal, it went from 0.8 to 1.9 N/m with the mesh and the thickness.", "The cut shares one plane's atoms unevenly between the two sides, and a face that ends in a whole plane can have very different values.", "The slab's two sides differ, so its energy and stress are their means, and any pair of numbers is in the order of the terminations.", "The slab is bare and stoichiometric. A learned potential (PET-OMat) chose its cut and starting positions, from which r²SCAN relaxed it, with its middle held. A reconstruction may have been missed, and no other thickness was tried.", "The values leave out spin–orbit coupling.", "The remaining notes are on the crystal's structure and ground state.", "A real form can lie above another if it is made at high pressure or temperature. DFT can also misrank two forms, as r²SCAN puts rutile above anatase, and hcp Co above bcc.", "r²SCAN binds trivalent Yb too weakly, by about 0.6 eV for each Yb atom beyond its usual error, and divalent YbCl₂ by 0.4, in our tests against measurement. It also puts Yb's filled 4f levels too high, which narrows the gap of a compound of divalent Yb or closes it."], "caution": "The crystal's structure or ground state is in some doubt; see the notes after the results.", "values": {"mean_surface_energy_J_per_m2": 1.01, "work_function_eV": [3.6, 3.98], "mean_tensile_surface_stress_averaged_over_directions_N_per_m": 1.0, "outer_atoms_move_out_from_slab_middle_A": [{"Pd": -0.28}, {"Sn": {"least": -0.18, "greatest": -0.06}, "Pd": -0.27}]}, "structure": {"cell": {"a": 7.631, "c": 3.859}, "sites": [["Yb", "3f", 0.4035, 0, 0], ["Pd", "1a", 0, 0, 0], ["Pd", "2d", "1/3", "2/3", 0.5], ["Sn", "3g", 0.7359, 0, 0.5]], "relaxed_in": "r²SCAN", "starting_structure": "a calculated one from the Materials Project", "slab": {"atoms": 72, "thickness_A": 10.9, "surface_cell": {"a": 8.55, "b": 17.1, "gamma": 78.8}}}, "ground_state": {"method": "r²SCAN", "program": "dft", "energy_above_hull_meV_per_atom": 19, "magnetic_order": "none"}, "notes_on_the_results": {"notes": ["The cut breaks 12.5 Yb–Sn (3.19 to 3.33 Å), 10.5 Yb–Pd (3.02 to 3.08 Å) and 8.4 Pd–Sn (2.79 to 2.84 Å) bonds per nm², for the two new faces together.", "Another cut of this face gives 0.94 J/m², as the mean of its two sides.", "The remaining notes are on the crystal's structure and ground state.", "The crystal lies 19 meV per atom above another structure of this formula, one from the Materials Project in space group Pnma.", "Spin–orbit coupling takes the ground state's density of states at the Fermi level from 1.07 to 2.15 per eV per atom. So large a change may come from a sharp peak, and is then unreliable."]}, "run_times": {"this_property": ["The learned potential PET-OMat, first guess at the structure, which DFT may not use (9 atoms): 10 s on 4 vCPUs (AMD EPYC).", "The learned potential PET-OMat, screening and relaxations of candidate slabs, 3 runs (at most 112 atoms): from 38 s (1 face) to 2.7 min (11 faces) on 16 vCPUs, summing to 4.1 min.", "r²SCAN relaxation in a fixed cell, 5 runs (cell with vacuum): from 24 s (27 atoms, 25 k-points, 6 steps) to 6.5 min (72 atoms, 15 k-points, 5 steps) on 16 vCPUs, summing to 15 min.", "r²SCAN single point, 7 runs: from 75 s (36 atoms, 49 k-points, cell with vacuum) to 8.3 min (72 atoms, 28 k-points, cell with vacuum) on 16 vCPUs, summing to 17 min.", "r²SCAN single point, 3 runs (9 atoms): from 44 s (1,088 k-points) to 2.7 min (1,176 k-points) on 4 vCPUs (Intel Xeon), summing to 5.8 min.", "Together these used 10 vCPU-hours.", "These runs were for 5 cuts of its faces together."]}}